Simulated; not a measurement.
{"formula": "Mg2Sn2As3P", "space_group": "C2", "property": "surface energy and band edges", "of": {"face": "(0 0 1)", "termination": "half a plane of As, with Mg at 0.73 Å beneath it as cut"}, "method": {"name": "r²SCAN+rVV10 on a slab, with HSE06 for the band edges that are marked so", "program": "dft", "known_error": "In our tests on ten faces, ionisation energies were on average 0.4 eV off in HSE06 and 0.8 in r²SCAN, and up to 1.1 and 1.7 too low (MgO), and seven faces' affinities 0.3 and 0.4 eV off on average, and up to 0.9 and 1.2; the surface energy is untested."}, "notes": ["The cut leaves half of one plane on each side, and a face that ends in a whole plane can have very different values.", "The cut breaks 7.5 Mg–As (2.61 Å) and 2.5 Sn–As (2.61 Å) bonds per nm², for the two new faces together.", "The slab is bare and stoichiometric. A learned potential (PET-OMat) chose its cut and starting positions, from which r²SCAN+rVV10 relaxed it, with its middle held. A reconstruction may have been missed.", "The values leave out spin–orbit coupling.", "The remaining notes are on the crystal's structure and ground state.", "The gap in r²SCAN+rVV10 is typically 20 to 30% too narrow, by our tests."], "caution": "Some of these results are doubtful; see the notes after them.", "structure": {"cell": {"a": 13.186, "b": 6.044, "c": 6.004, "beta": 116.86}, "sites": [["Mg", "4c", 0.121, 0, 0.8629], ["Sn", "4c", 0.1242, 0.5105, 0.3777], ["As", "2a", 0, 0.2578, 0], ["As", "4c", 0.2502, 0.2579, 0.7533], ["P", "2b", 0, 0.7493, 0.5]], "relaxed_in": "r²SCAN+rVV10", "starting_structure": "a calculated one from the Open Quantum Materials Database", "slab": {"atoms": 64, "thickness_A": 21.4, "surface_cell": {"a": 6.04, "b": 13.19, "gamma": 90.0}}}, "values": {"surface_energy_J_per_m2": 0.88, "ionisation_energy_eV": 4.81, "electron_affinity_eV": 3.63, "ionisation_energy_hse06_eV": 4.97, "electron_affinity_hse06_eV": 3.48, "gap_at_face_eV": 1.18, "tensile_surface_stress_averaged_over_directions_N_per_m": 2.1, "outer_atoms_move_out_from_slab_middle_A": {"As": -0.33}}, "ground_state": {"method": "r²SCAN+rVV10", "program": "dft", "energy_above_hull_meV_per_atom": 2, "magnetic_order": "none"}, "notes_on_the_results": {"notes": ["Relaxing forms new As–As bonds of 2.54 Å.", "It moves Mg atoms by up to 1.2 Å, so the values are of a face that has rearranged, and may no longer end as it was cut.", "Another cut of this face gives 0.99 J/m², as the mean of its two sides.", "Another cut of this face gives 0.87 J/m², as the mean of its two sides."]}, "run_times": {"this_property": ["The learned potential PET-OMat, first guess at the structure, which DFT may not use (8 atoms): 8 s on 4 vCPUs (Intel Xeon).", "The learned potential PET-OMat, screening and relaxations of candidate slabs, 4 runs (at most 128 atoms): from 46 s (1 face) to 2.6 min (15 faces) on 16 vCPUs, summing to 5.1 min.", "r²SCAN+rVV10 single point, 31 runs: from 7 s (16 atoms, 30 k-points) to 4.8 min (64 atoms, 40 k-points, cell with vacuum) on 16 vCPUs (Intel Xeon), summing to 44 min.", "r²SCAN+rVV10 single point, 8 runs: from 13 s (8 atoms, 63 k-points) to 2.2 min (48 atoms, 15 k-points, cell with vacuum) on 4 vCPUs (Intel Xeon), summing to 5.8 min.", "r²SCAN+rVV10 relaxation in a fixed cell (48 atoms, 6 k-points, cell with vacuum, 6 steps): 2.5 min on 4 vCPUs (Intel Xeon 6975P-C).", "r²SCAN+rVV10 relaxation in a fixed cell, 10 runs (cell with vacuum): from 57 s (24 atoms, 9 k-points, 10 steps) to 3.5 min (64 atoms, 8 k-points, 7 steps) on 16 vCPUs (Intel Xeon), summing to 16 min.", "r²SCAN+rVV10 single point with band energies, 4 runs (64 atoms, cell with vacuum): from 2.7 min (8 k-points, bands at 14 k-points) to 4.0 min (12 k-points, bands at 17 k-points) on 16 vCPUs (Intel Xeon), summing to 14 min.", "r²SCAN+rVV10 single point with band energies, 2 runs (8 atoms, bands at 1 k-point): 9 s (32 k-points) and 13 s (75 k-points) on 4 vCPUs (Intel Xeon).", "HSE06 single point with band energies (8 atoms, 75 k-points, bands at 3 k-points): 33 s on 16 vCPUs (AMD EPYC).", "HSE06 single point, 5 runs (cell with vacuum): from 1.7 min (48 atoms, 2 k-points) to 5.6 min (48 atoms, 6 k-points) on 16 vCPUs (Intel Xeon), summing to 18 min.", "Together these used 26 vCPU-hours.", "These runs were for 7 cuts of its faces together."]}}